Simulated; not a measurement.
{"formula": "CoIr4Ga3", "space_group": "I4/mmm", "property": "magnetic moments under pressure", "method": {"name": "r²SCAN, from cells of slightly less and more volume with the shape and atoms relaxed, at 0 K", "program": "dft", "known_error": "In our tests of r²SCAN on three strongly magnetic metals, the net moment's fall with pressure was within 12% of the measured one in two of them, but three times too small in YFe₂, and in 29 crystals whose d ln m/d ln V was 1 or more, another meta-GGA found no magnetic order in half, and typically differed by a factor of two in the rest."}, "notes": ["The values leave out spin–orbit coupling.", "The remaining notes are on the crystal's structure and ground state.", "r²SCAN can give a metal moments that are too large, or that the real one lacks, and can choose the wrong order."], "values": {"log_moment_slope_with_log_volume": 0.47, "hydrostatic_bulk_modulus_GPa": 249}, "structure": {"cell": {"a": 4.251, "c": 12.013}, "sites": [["Co", "2a", 0, 0, 0], ["Ir", "8g", 0, 0.5, 0.1256], ["Ga", "2b", 0, 0, 0.5], ["Ga", "4e", 0, 0, 0.2467]], "relaxed_in": "r²SCAN", "starting_structure": "a calculated one from the Alexandria database"}, "ground_state": {"method": "r²SCAN", "program": "dft", "energy_above_hull_meV_per_atom": 0, "magnetic_order": "ferromagnetic"}, "notes_on_the_results": {"notes": ["With 2% less and more volume (steps of 0.02 in ln V), and the shape and atoms relaxed, in the same magnetic order, the pressure changes by +5.23 and −4.74 GPa, which is a bulk modulus of 249 GPa. Each 1% of volume changes a by 0.33% and c by 0.34%.", "The integral of the spin density's size, which is 0.36 μB per atom, changes by −0.95% when squeezed and by +0.95% when stretched, so d ln m/d ln V is 0.47. The net moment changes by −0.019 and +0.020 μB per formula unit."]}, "run_times": {"this_property": ["r²SCAN relaxation in a fixed cell, 5 runs (8 atoms, 800 k-points, spin-polarised): from 8 s (1 step) to 24 s (3 steps) on 16 vCPUs, summing to 84 s."]}}